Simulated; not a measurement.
{"formula": "Ba2MnAlS5", "space_group": "Cmc2_1", "property": "magnetic ordering temperature, exchange couplings and magnons", "method": {"name": "r²SCAN+rVV10 fit to collinear orders' energies, with a classical Monte Carlo", "program": "The DFT code and UppASD 6.0.2", "known_error": "On insulators in our tests, it came within a quarter of the measured ordering temperature for 8 of 17, and was mostly too high."}, "notes": ["These values belong to the calculated collinear order, which may well not be the real one, and another order would have others.", "The couplings are from the energies of collinear orders, with the relaxed crystal held. 15 runs were made, in cells of up to 72 atoms. The k-meshes have 36 to 144 points.", "The magnons are from linear spin-wave theory without anisotropy.", "The Curie–Weiss temperature is much rougher than an ordering temperature, and can have the wrong sign where couplings compete.", "A coupling's neighbours are the number of such pairs that an atom of its first site has, on average.", "With the same couplings, quantum spins S would have mean-field and Curie–Weiss temperatures (S + 1)/S times as large as these classical ones.", "For Cr, Mn, Fe and Ni, r²SCAN's couplings are about 1.2 to 2.2 times too strong (judging by Alaei et al., arXiv:2504.15764). Classical spins order too low, which partly hides that in the temperature.", "The remaining notes are on the crystal's structure and ground state.", "r²SCAN+rVV10 can choose the wrong magnetic order, or give one to a crystal that really has none."], "caution": "The crystal's structure or ground state is in some doubt; see the notes after the results.", "structure": {"cell": {"a": 3.962, "b": 17.567, "c": 12.552}, "sites": [["Ba", "4a", 0, 0.119, 0], ["Ba", "4a", 0, 0.137, 0.3768], ["Mn", "4a", 0, 0.2094, 0.6622], ["Al", "4a", 0, 0.4297, 0.2504], ["S", "4a", 0, 0.0652, 0.6504], ["S", "4a", 0, 0.291, 0.0434], ["S", "4a", 0, 0.3105, 0.3117], ["S", "4a", 0, 0.3391, 0.6835], ["S", "4a", 0, 0.5015, 0.3937]], "relaxed_in": "r²SCAN+rVV10", "starting_structure": "a calculated one from the Alexandria database"}, "values": {"neel_temperature_K": 31, "mean_field_temperature_K": 83, "curie_weiss_temperature_K": 72, "model_keeps_the_order": true, "magnon_bandwidth_meV": 24, "fastest_magnon_speed_km_per_s": 1.3, "slowest_magnon_speed_km_per_s": 0.69, "mean_spins_with_what_they_induce_μB": {"Mn": 4.0}, "chief_couplings": [{"pair": "Mn–Mn", "distance_Å": 3.96, "neighbours": 2, "spins": "parallel", "J_meV": 11.2}, {"pair": "Mn–Mn", "distance_Å": 6.73, "neighbours": 4, "spins": "opposed", "J_meV": 0.13}, {"pair": "Mn–Mn", "distance_Å": 7.92, "neighbours": 2, "spins": "parallel", "J_meV": -1.7}, {"pair": "Mn–Mn", "distance_Å": 8.76, "neighbours": 4, "spins": "opposed", "J_meV": -0.5}, {"pair": "Mn–Mn", "distance_Å": 9.0, "neighbours": 4, "spins": "parallel", "J_meV": 0.29}]}, "ground_state": {"method": "r²SCAN+rVV10", "program": "dft", "energy_above_hull_meV_per_atom": 82, "magnetic_order": "antiferromagnetic"}, "notes_on_the_results": {"notes": ["They are fitted to E = −Σ J e·e over pairs of unit vectors, so a positive J favours parallel spins. There are 5 couplings, out to 9.0 Å, which take in those of longer bonds. The fit misses the energies by 0.13 meV per spin, where those energies span 23 meV per spin.", "All of one atom's couplings add up to: Mn +21.5 meV. In such a sum each counts as positive where it favours this order. In the model, parallel spins lie 1.4 meV per spin above this order, with the structure held.", "In the model this order is stable against every small turn, so no spiral, canting or other order lies lower.", "The remaining notes are on the crystal's structure and ground state.", "Calculated moments can open a gap as narrow as this crystal's in one that is really a metal, as r²SCAN's do in TaSe₂, though a real gap may also be wider."]}, "run_times": {"this_property": ["r²SCAN+rVV10 single point, 6 runs (spin-polarised): from 2.2 min (18 atoms, 144 k-points) to 8.1 min (36 atoms, 96 k-points) on 4 vCPUs (Intel Xeon), summing to 28 min.", "r²SCAN+rVV10 single point, 9 runs (spin-polarised): from 79 s (36 atoms, 72 k-points) to 10 min (72 atoms, 36 k-points) on 16 vCPUs (Intel Xeon), summing to 50 min.", "UppASD, classical Heisenberg Monte Carlo temperature scan with the model's ground state and spin waves (2 spins and 16 couplings per cell, supercells of some thousands of spins): 26 s on 16 vCPUs (AMD EPYC).", "Together these used 15 vCPU-hours."]}}